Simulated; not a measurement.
{"formula": "MgSi", "space_group": "P2_1/m", "property": "optical response and colour of a metal", "method": {"name": "r²SCAN", "program": "dft", "known_error": "In our tests on 21 metals, its reflectance near 633 nm missed the measured one by 4 percentage points in the median, but by 19 to 28 in copper, TiN and AuAl₂, and in an earlier test by 38 in VN."}, "notes": ["The spectrum is that of independent particles, without local fields or spin–orbit coupling. The free electrons' damping isn't calculated, but taken as 0.1 eV. The transitions between bands are smeared by 0.1 eV, and their lifetimes, which would smooth peaks and dips, are left out.", "A reflectance is a flat surface's at normal incidence, and the colour is that of its mirror reflection in daylight. They and ε are means over polarisations. The film is free-standing and has that mean ε, and the sunlight is AM1.5G. The sphere is far smaller than the wavelength, and a value for a range is a mean over photon energy.", "The lowest plasmon is taken as the first energy at which ε₁ rises through zero with an ε₂ under 2, or under 5 if that zero is sharp. The strongest peak of energy loss can lie far higher. Over 8 eV ε₁ often grazes zero, so the plasmon can be many eV wide, and another zero could have counted. Its energy hasn't been tested against measurement."], "caution": "The crystal's structure or ground state is in some doubt; see the notes after the results.", "values": {"unscreened_plasma_energy_of_free_electrons_eV": 3.9, "least_unscreened_plasma_energy_over_polarisations_eV": 3.56, "polarisation_of_plasmon_and_onset": "in the direction in which the crystal conducts best", "lowest_plasmon_eV": 15.05, "interband_onset_eV": null, "reflectance_percent": {"450 nm": 59, "550 nm": 49, "633 nm": 49, "650 nm": 50}, "permittivity_at_633_nm": {"ε1": 8.4, "ε2": 20}, "interband_ε2": {"0.5 eV": 2.6, "0.75 eV": 3.8, "1 eV": 7.6, "1.25 eV": 12, "1.5 eV": 16, "2 eV": 18, "3 eV": 28, "5 eV": 7.1}, "colour_CIELAB": {"L*": 75, "a*": 4, "b*": -9, "C*": 10}, "sunlight_absorbed_by_an_opaque_piece_percent": 50, "daylight_through_a_10_nm_film_percent": 26, "width_of_hyperbolic_range_eV": 0.02, "absorption_of_a_small_sphere_in_water_um2_per_um3": {"400 to 700 nm": 7.4, "700 to 1350 nm": 3.6}, "mean_interband_ε2_from_800_to_2500_nm": 8.3}, "structure": {"cell": {"a": 4.43, "b": 3.615, "c": 5.129, "beta": 111.95}, "sites": [["Mg", "2e", 0.1653, 0.25, 0.2813], ["Si", "2e", 0.3749, 0.25, 0.8468]], "relaxed_in": "r²SCAN", "starting_structure": "a calculated one from the Open Quantum Materials Database"}, "ground_state": {"method": "r²SCAN", "program": "dft", "energy_above_hull_meV_per_atom": 133, "magnetic_order": "none"}, "notes_on_the_results": {"notes": ["The free electrons' plasma energy is 3.90 eV (4.1 nearly perpendicular to the ab plane, 4.0 along b and 3.6 at 3° from a). The plasmon is given for light polarised in the direction in which the crystal conducts best. That polarisation's ε₁ first rises through zero at 0.89 eV, but with an ε₂ of 8.0 that is too damped to count as a plasmon. The lowest zero that is sharp, or has little loss, is the plasmon at 15.05 eV.", "Up to 8 eV, the mean ε₂ of the transitions between bands has local peaks of 25 at 1.8 eV and 37 at 2.8 eV. For light polarised in the direction in which the crystal conducts best, the ε₂ of the transitions between bands is already over 1 at 0.3 eV, the lowest energy that is looked at, so no onset is given. A clear window, in which it stays under 1 just above the plasmon, is looked for only where the plasmon lies under 5 eV.", "At 633 nm, by axis, ε is −4.1 + 36i along a, 12 + 11i perpendicular to the ab plane and 17 + 14i along b. Depending on the polarisation, the reflectance runs from 38 to 65%, a contrast of 26 points by the unrounded values.", "Between 0.5 and 5 eV, a small sphere of it in water absorbs with its most prominent peak at 0.77 eV, where its cross-section for each volume is 8.5 μm² per μm³ and ε is −2.6 + 5.0i for the polarisation that absorbs most. By 5 eV that cross-section has risen further, to 53. The sphere's plasmon needs ε₁ near −3.5 and a small ε₂.", "From 1.91 eV to 2.35 eV, ε₁ is negative for one polarisation and positive for another, and that is the widest of several such stretches. But to count as hyperbolic it has to be larger in size than ε₂ in both, and no such range is 0.05 eV wide. Within that stretch it comes nearest at 2.20 eV, where ε is −4.5 + 21i at 6° from a and 17 + 9.2i nearly perpendicular to the ab plane.", "The remaining notes are on the crystal's structure and ground state.", "Another structure of this formula, one built by analogy with a form of SrSi, in space group Pnma, lies 17 meV per atom below the crystal."]}, "run_times": {"this_property": ["r²SCAN single point with independent-particle optics (4 atoms, 756 k-points, 378-point k-mesh for the optics, 39 bands, k·p interpolation between the k-points): 37 s on 4 vCPUs (AMD EPYC)."]}}